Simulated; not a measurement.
{"formula": "CuVF6", "space_group": "P-1", "property": "magnetic ordering temperature, exchange couplings and magnons", "method": {"name": "r²SCAN fit to collinear orders' energies, with a classical Monte Carlo", "program": "The DFT code and UppASD 6.0.2", "known_error": "On insulators in our tests, it came within a quarter of the measured ordering temperature for 8 of 17, and was mostly too high."}, "notes": ["The couplings are from the energies of collinear orders, with the relaxed crystal held. 15 runs were made, in cells of up to 32 atoms. The k-meshes have 54 to 210 points.", "The Curie–Weiss temperature is much rougher than an ordering temperature, and can have the wrong sign where couplings compete.", "With the same couplings, quantum spins S would have mean-field and Curie–Weiss temperatures (S + 1)/S times as large as these classical ones.", "The remaining notes are on the crystal's structure and ground state.", "r²SCAN can choose the wrong magnetic order, or give one to a crystal that really has none."], "caution": "Some of these results are doubtful; see the notes after them.", "structure": {"cell": {"a": 4.877, "b": 4.982, "c": 5.212, "alpha": 116.43, "beta": 89.97, "gamma": 117.69}, "sites": [["Cu", "1a", 0, 0, 0], ["V", "1f", 0.5, 0, 0.5], ["F", "2i", 0.1286, 0.8819, 0.2614], ["F", "2i", 0.2612, 0.8753, 0.7536], ["F", "2i", 0.4114, 0.5625, 0.2769]], "relaxed_in": "r²SCAN", "starting_structure": "a calculated one, made by putting other elements into a structure from the Materials Project or the Crystallography Open Database and relaxing it with the learned potential PET-OMat"}, "values": {"curie_temperature_K": null}, "ground_state": {"method": "r²SCAN", "program": "dft", "energy_above_hull_meV_per_atom": 0, "magnetic_order": "ferrimagnetic"}, "notes_on_the_results": {"notes": ["This fit gave KCuF₃ five times its measured temperature, so with spins on Cu none of the figures below is given as a value.", "They are fitted to E = −Σ J e·e over pairs of unit vectors, so a positive J favours parallel spins. There are 7 couplings, out to 5.0 Å, which take in those of longer bonds. The fit misses the energies by 0.18 meV per spin, where those energies span 43 meV per spin. The spins are Cu 1.0 and V 1.0 μB, by the orders' net moments.", "The chief couplings in meV, each with the first atom's number of such neighbours and how their spins lie: Cu–V −14.0 (2 at 3.57 Å, opposed), −5.9 (2 at 3.57 Å, opposed), −1.5 (2 at 3.84 Å, opposed); Cu–Cu −1.0 (2 at 4.88 Å, parallel), +0.9 (2 at 4.98 Å, parallel); V–V −0.9 (2 at 4.88 Å, parallel), −0.41 (2 at 4.98 Å, parallel).", "All of one atom's couplings add up to: Cu +42.6, V +40.2 meV. In such a sum each counts as positive where it favours this order. In the model, parallel spins lie 43 meV per spin above this order, with the structure held.", "In the model this order is stable against every small turn, so no spiral, canting or other order lies lower.", "In a classical Monte Carlo (UppASD) it orders at 96 K, against 160 K in mean field. The Curie–Weiss temperature is −171 K.", "Magnons, by UppASD's linear spin-wave theory without anisotropy: their band is 93 meV wide, and long waves travel at 37 km/s in the fastest direction and 14 in the slowest.", "The remaining notes are on the crystal's structure and ground state.", "Without a U, the gap in r²SCAN of a compound with moments on an open d shell can be several times too narrow."]}, "run_times": {"this_property": ["r²SCAN single point, 15 runs (spin-polarised): from 7 s (8 atoms, 210 k-points) to 28 s (32 atoms, 54 k-points) on 16 vCPUs (AMD EPYC), summing to 3.2 min.", "UppASD, classical Heisenberg Monte Carlo temperature scan with the model's ground state and spin waves (2 spins and 10 couplings per cell, supercells of some thousands of spins): 14 s on 16 vCPUs (Intel Xeon).", "Together these used 55 vCPU-minutes."]}}